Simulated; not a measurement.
{"formula": "Ca4PdN2", "space_group": "Cmcm", "property": "point defect", "of": {"defect": "Pd vacancy"}, "method": {"name": "HSE06 supercell at one k-point, with the atoms held where r²SCAN left them after a search in PBEsol, and corrected for its size", "program": "VASP 6.6.1, with our DFT code for the band gap and the permittivities, and pydefect 0.10.1 for the correction"}, "notes": ["Charges from +2 to −2 were calculated, in a supercell of 70 atoms whose images lie 11.0 Å apart. There, at one mean-value k-point, away from Γ, VASP relaxed ten defect structures with PBEsol, and then, with r²SCAN, the best at each charge that the defect held. A relaxation stops, often at its first step in the second functional, once it is predicted to gain under 4 meV more in the first or 8 meV in the second, and that gain is counted. One that runs out of steps may have up to 50 meV left. The size correction (after Kumagai and Oba) uses a static permittivity of 20 to 34 by axis.", "This method has missed carriers that trap themselves on low-spin Co in its oxides, so it may miss one on Pd here, and a level near a band edge may in truth be deeper."], "caution": "Some of these results are doubtful; see the notes after them.", "values": {"host_band_gap_eV": 0.76}, "structure": {"cell": {"a": 3.675, "b": 12.082, "c": 12.311}, "sites": [["Ca", "4a", 0, 0, 0], ["Ca", "4c", 0, 0.4398, 0.25], ["Ca", "8f", 0, 0.2617, 0.5999], ["Pd", "4c", 0, 0.1223, 0.25], ["N", "8f", 0, 0.3637, 0.0697]], "relaxed_in": "r²SCAN", "starting_structure": "a calculated one from the Alexandria database"}, "ground_state": {"method": "r²SCAN", "program": "our DFT code", "energy_above_hull_meV_per_atom": 66, "magnetic_order": "none"}, "notes_on_the_results": {"notes": ["VASP then ran HSE06 on two of the defect's structures and on the perfect cell, with the atoms held. Those are the states that were stable in r²SCAN or might become so, and the hybrid hasn't tested any other charge. The valence-band top is the perfect cell's highest level, moved by r²SCAN's step from its k-point to the true top, and the gap of 0.8 eV is HSE06's by our DFT code.", "The study in r²SCAN has these doubts. A separate search, for the crystal's doping limits, found this defect lower, with a formation energy at the valence-band top of −0.55 eV at a charge of +1. So which charges are stable isn't settled, nor is any level or energy that this undercuts. Whether a charge more negative than +1 is stable isn't known, since that turns on an energy that this method can't give. The hybrid ran only on its structures, so a level beside a charge of +2, +1 and 0 isn't settled here either.", "As the Fermi level rises through the gap, the defect's charge seems to go from +2 to 0. (+2/0) isn't settled: at a charge of +1, its electron might trap itself in so polar a crystal, and no distortion that would trap it was calculated. The charge of 0 may not be stable at all, since the state at a charge of +1 may lie lower. No negative state was found to be stable in the gap.", "Counting from the valence-band top, the study from r²SCAN's energies, in the same gap, has (+2/0) unsettled at 0.39 eV. Not all of that study's levels are settled.", "At a charge of 0, its 8 nearest Ca (at first 2.87 to 3.41 Å away) move by under 0.05 Å on average. At a charge of +2, its 8 nearest Ca (at first 2.87 to 3.41 Å away) move about 0.1 Å outwards.", "At a charge of 0 a carrier has a wide orbital, which in so small a cell gains up to 0.10 eV too much by exchange with itself, so it may be bound that much less.", "These further numbers aren't settled. By HSE06's own states, at +2 and 0, (+2/0) lies 0.33 eV below the conduction-band bottom. The energy of so spread an electron depends on the cell. At its one k-point, the perfect crystal's lowest empty level lies 0.26 eV above the conduction-band bottom, and the electron gains up to 0.10 eV by exchange with itself.", "The remaining notes are on the crystal's structure and ground state.", "At its size, the gap in r²SCAN is typically 20 to 40% too narrow, by our tests, and can be under half the real one."], "on_the_method": {"known_error": "This sort of defect wasn't checked systematically, but donors' levels deeper than 0.1 eV were 0.3 eV from measured ones on average, and anion vacancies' 0.5 eV."}}, "run_times": {"this_property": ["Our DFT code, r²SCAN single point (14 atoms, 40 k-points): 12 s on 4 vCPUs (Intel Xeon).", "Our DFT code, HSE06 single point with band energies (14 atoms, 96 k-points, bands at 3 k-points): 3.8 min on 16 vCPUs (AMD EPYC).", "Our DFT code, HSE06 single point (14 atoms, 96 k-points): 2.5 min on 16 vCPUs (Intel Xeon).", "Our DFT code, r²SCAN single point with band energies (14 atoms, 96 k-points, bands at 4 k-points): 19 s on 4 vCPUs (Intel Xeon).", "Our DFT code, r²SCAN DFPT Γ-point phonons, permittivity and Born charges with their ground state (14 atoms, 80 k-points, 270-point k-mesh for the density and further k-points of its own for the field's response): 3.0 min on 16 vCPUs (Intel Xeon).", "pydefect, finite-size charge corrections, 11 runs: 2 to 3 s each on 4 vCPUs, summing to 25 s.", "Its runs, timed or not, include those on the perfect crystal, and the semilocal search for the defect's structures."]}}